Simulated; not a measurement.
{"series": "Hf on In's site in different crystals, at a charge of +1, as a scatterer of heat", "what_changes": "the host, in order of its own conductivity", "about": "These values are gathered from the members' own records, and the series may have further members that aren't given here. A pair of members is compared in the methods that have both. The methods disagree on it if two put it in opposite orders, each by more than any stated margin, and it's otherwise too close to tell if one is within that margin. Signs are counted likewise. A percentage is null where the mean size is within the margin. Agreement between methods doesn't show that they're right.", "quantities": [{"quantity": "the thermal resistivity that 1e20 defects per cm³ add at 300 K, in m K/kW", "methods_and_checks": ["Each value is from VASP's force constants in that method, our T-matrix for one defect, and phono3py's Boltzmann equation, with our own sum over the three lowest branches. HSE06 and PBEsol take part of their force constants from r²SCAN, so the three aren't independent. Scattering by free carriers is left out, and for dopants that give them the measured added resistivity is typically four times r²SCAN's. For other impurities r²SCAN's is typically off by a factor of 1.6, either way. Both missed our pass mark of 1.5. Defects nearly always lower the conductivity, so the tally of signs says little here."], "members": [{"member": "In2O3", "note": "It's at 24d (0.2838, 0, 0.25).", "r²SCAN": 3.49, "HSE06": 3.31, "PBEsol": 3.83}, {"member": "ordered InGaZnO4", "r²SCAN": 4.77, "HSE06": 4.75}, {"member": "InAs", "r²SCAN": 18.3, "HSE06": 18.5, "PBEsol": 27.9}, {"member": "InP", "r²SCAN": 15.9, "HSE06": 16.1, "PBEsol": 21.8}, {"member": "InN", "r²SCAN": 2.36, "HSE06": 2.26, "PBEsol": 2.51}], "agreement": {"all methods": {"on_each_member's_sign": {"agree": 5, "disagree": 0}, "on_each_pair's_order": {"agree": 10, "disagree": 0}}, "HSE06 against r²SCAN": {"on_each_member's_sign": {"agree": 5, "disagree": 0}, "on_each_pair's_order": {"agree": 10, "disagree": 0}, "mean_difference": 0.02, "mean_absolute_difference_as_percent_of_the_mean_size": 1.6, "mean_absolute_difference_in_changes_between_members_as_percent_of_their_mean_size": 2.4}, "PBEsol against r²SCAN": {"on_each_member's_sign": {"agree": 4, "disagree": 0}, "on_each_pair's_order": {"agree": 6, "disagree": 0}, "mean_difference": 4.0, "mean_absolute_difference_as_percent_of_the_mean_size": 39.9, "mean_absolute_difference_in_changes_between_members_as_percent_of_their_mean_size": 56.3}}}, {"quantity": "the fall in the conductivity, as a mean over directions, at 300 K with 1e20 defects per cm³, in per cent", "methods_and_checks": ["Each value is from VASP's force constants in that method, our T-matrix for one defect, and phono3py's Boltzmann equation, with our own sum over the three lowest branches. HSE06 and PBEsol take part of their force constants from r²SCAN, so the three aren't independent. Scattering by free carriers is left out, and for dopants that give them the measured added resistivity is typically four times r²SCAN's. For other impurities r²SCAN's is typically off by a factor of 1.6, either way. Both missed our pass mark of 1.5. Defects nearly always lower the conductivity, so the tally of signs says little here."], "members": [{"member": "In2O3", "note": "It's at 24d (0.2838, 0, 0.25).", "r²SCAN": 4.3, "HSE06": 3.9, "PBEsol": 4.5}, {"member": "ordered InGaZnO4", "r²SCAN": 10.5, "HSE06": 10.8}, {"member": "InAs", "r²SCAN": 31.6, "HSE06": 34.4, "PBEsol": 37.6}, {"member": "InP", "r²SCAN": 50.2, "HSE06": 53.1, "PBEsol": 53.3}, {"member": "InN", "r²SCAN": 21.2, "HSE06": 22.4, "PBEsol": 21.4}], "agreement": {"margin": 1.0, "all methods": {"on_each_member's_sign": {"agree": 5, "disagree": 0}, "on_each_pair's_order": {"agree": 10, "disagree": 0}}, "HSE06 against r²SCAN": {"on_each_member's_sign": {"agree": 5, "disagree": 0}, "on_each_pair's_order": {"agree": 10, "disagree": 0}, "mean_difference": 1.36, "mean_absolute_difference_as_percent_of_the_mean_size": 6.5, "mean_absolute_difference_in_changes_between_members_as_percent_of_their_mean_size": 8.1}, "PBEsol against r²SCAN": {"on_each_member's_sign": {"agree": 4, "disagree": 0}, "on_each_pair's_order": {"agree": 6, "disagree": 0}, "mean_difference": 2.37, "mean_absolute_difference_as_percent_of_the_mean_size": 8.9, "mean_absolute_difference_in_changes_between_members_as_percent_of_their_mean_size": 13.7}}}, {"quantity": "the guest's mean stiffness against being moved alone, as a change in per cent from that of the atom that it replaces", "methods_and_checks": ["Each value is from VASP's force constants in that method, our T-matrix for one defect, and phono3py's Boltzmann equation, with our own sum over the three lowest branches. HSE06 and PBEsol take part of their force constants from r²SCAN, so the three aren't independent. Scattering by free carriers is left out, and for dopants that give them the measured added resistivity is typically four times r²SCAN's. For other impurities r²SCAN's is typically off by a factor of 1.6, either way. Both missed our pass mark of 1.5."], "members": [{"member": "In2O3", "note": "It's at 24d (0.2838, 0, 0.25).", "r²SCAN": 43.0, "HSE06": 45.0, "PBEsol": 44.0}, {"member": "ordered InGaZnO4", "r²SCAN": 16.0, "HSE06": 18.0}, {"member": "InAs", "r²SCAN": 56.0, "HSE06": 52.0, "PBEsol": 57.0}, {"member": "InP", "r²SCAN": 55.0, "HSE06": 51.0, "PBEsol": 55.0}, {"member": "InN", "r²SCAN": 78.0, "HSE06": 76.0, "PBEsol": 80.0}], "agreement": {"margin": 2.0, "all methods": {"on_each_member's_sign": {"agree": 5, "disagree": 0}, "on_each_pair's_order": {"agree": 9, "disagree": 0, "too_close_to_tell": 1}}, "HSE06 against r²SCAN": {"on_each_member's_sign": {"agree": 5, "disagree": 0}, "on_each_pair's_order": {"agree": 9, "disagree": 0, "too_close_to_tell": 1}, "mean_difference": -1.2, "mean_absolute_difference_as_percent_of_the_mean_size": 5.6, "mean_absolute_difference_in_changes_between_members_as_percent_of_their_mean_size": 13.1}, "PBEsol against r²SCAN": {"on_each_member's_sign": {"agree": 4, "disagree": 0}, "on_each_pair's_order": {"agree": 5, "disagree": 0, "too_close_to_tell": 1}, "mean_difference": 1.0, "mean_absolute_difference_as_percent_of_the_mean_size": 1.7, "mean_absolute_difference_in_changes_between_members_as_percent_of_their_mean_size": 5.7}}}]}